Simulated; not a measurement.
{"formula": "Y6SbSe5", "space_group": "C2/m", "property": "optical response and colour of a metal", "method": {"name": "r²SCAN+rVV10", "program": "dft", "known_error": "In our tests on 21 metals, its reflectance near 633 nm missed the measured one by 4 percentage points in the median, but by 19 to 28 in copper, TiN and AuAl₂, and in an earlier test by 38 in VN."}, "notes": ["The spectrum is that of independent particles, without local fields or spin–orbit coupling. The free electrons' damping isn't calculated, but taken as 0.1 eV. The transitions between bands are smeared by 0.1 eV, and their lifetimes, which would smooth peaks and dips, are left out.", "A reflectance is a flat surface's at normal incidence, and the colour is that of its mirror reflection in daylight. They and ε are means over polarisations. The film is free-standing and has that mean ε, and the sunlight is AM1.5G. The sphere is far smaller than the wavelength, and a value for a range is a mean over photon energy. The dip is the lowest clear local minimum from 390 to 750 nm, and its place is only rough.", "The lowest plasmon is taken as the first energy at which ε₁ rises through zero with an ε₂ under 2, or under 5 if that zero is sharp. The strongest peak of energy loss can lie far higher."], "structure": {"cell": {"a": 7.124, "b": 12.336, "c": 7.135, "beta": 109.5}, "sites": [["Y", "4i", 0.2551, 0, 0.7417], ["Y", "8j", 0.2424, 0.3297, 0.7381], ["Sb", "2a", 0, 0, 0], ["Se", "2d", 0, 0.5, 0.5], ["Se", "4g", 0, 0.3324, 0], ["Se", "4h", 0, 0.1631, 0.5]], "relaxed_in": "r²SCAN+rVV10", "starting_structure": "a calculated one from the Alexandria database"}, "values": {"unscreened_plasma_energy_of_free_electrons_eV": 4.39, "least_unscreened_plasma_energy_over_polarisations_eV": 3.97, "polarisation_of_plasmon_and_onset": "in the direction in which the crystal conducts best", "lowest_plasmon_eV": 2.19, "interband_onset_eV": null, "width_of_clear_window_above_plasmon_eV": 0.0, "reflectance_percent": {"450 nm": 17, "550 nm": 15, "633 nm": 52, "650 nm": 58}, "permittivity_at_633_nm": {"ε1": -2.4, "ε2": 2.3}, "dip_in_reflectance": {"wavelength_nm": 520, "reflectance_percent": 12}, "interband_ε2": {"0.5 eV": 56, "0.75 eV": 22, "1 eV": 8.1, "1.25 eV": 4.4, "1.5 eV": 3.0, "2 eV": 2.0, "3 eV": 3.7, "5 eV": 6.5}, "plasmonic_quality_−ε1/ε2_at_633_nm": 1.0, "colour_CIELAB": {"L*": 55, "a*": 35, "b*": 13, "C*": 37}, "sunlight_absorbed_by_an_opaque_piece_percent": 41, "daylight_through_a_10_nm_film_percent": 79, "width_of_hyperbolic_range_eV": 0.0, "absorption_of_a_small_sphere_in_water_um2_per_um3": {"400 to 700 nm": 31, "700 to 1350 nm": 12}, "mean_interband_ε2_from_800_to_2500_nm": 16}, "ground_state": {"method": "r²SCAN+rVV10", "program": "dft", "energy_above_hull_meV_per_atom": 5, "magnetic_order": "none"}, "notes_on_the_results": {"notes": ["The free electrons' plasma energy is 4.39 eV (4.6 nearly perpendicular to the bc plane, 4.5 along b and 4.0 at 6° from c). The plasmon is given for light polarised in the direction in which the crystal conducts best. With the transitions between bands, the lowest plasmon lies at 2.19 eV, where that polarisation's ε₁ rises through zero and ε₂, with the free electrons' part, is 1.9.", "Up to 8 eV, the mean ε₂ of the transitions between bands has a local peak of 7.8 at 6.1 eV. For light polarised in the direction in which the crystal conducts best, the ε₂ of the transitions between bands is already over 1 at 0.3 eV, the lowest energy that is looked at, so no onset is given. It is over 1 at the plasmon, so no clear window, in which it would stay under 1, opens there.", "Between 0.5 and 5 eV, a small sphere of it in water absorbs with its most prominent peak at 1.88 eV, where its cross-section for each volume is 82 μm² per μm³ and ε is −3.1 + 2.1i for the polarisation that absorbs most. The sphere's plasmon needs ε₁ near −3.5 and a small ε₂.", "From 7.29 eV to 7.38 eV, ε₁ is negative for one polarisation and positive for another. But to count as hyperbolic it has to be larger in size than ε₂ in both, and no such range is 0.05 eV wide. Within that stretch it comes nearest at 7.33 eV, where ε is −0.09 + 6.7i at 33° from c and 0.09 + 6.8i along b."]}, "run_times": {"this_property": ["r²SCAN+rVV10 single point with independent-particle optics (12 atoms, 6×6×6 k-mesh, 195 bands, k·p interpolation between the k-points): 76 s on 16 vCPUs (AMD EPYC)."]}}